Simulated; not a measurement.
{"formula": "NiZnGa2", "space_group": "Cmcm", "property": "plasma frequency and Fermi velocity", "method": {"name": "r²SCAN", "program": "The DFT code and BoltzTraP2 26.3.1", "known_error": "In our tests on 28 metals, its plasma frequencies missed the measured ones by 13% in the median and were mostly too high, most of all in the magnets Fe and FeSn, at 1.7 and 2.6 times the measured."}, "notes": ["BoltzTraP2 interpolated the bands from 770 irreducible k-points. The sums over the Fermi surface are at 300 K, without spin–orbit coupling. The plasma frequency is Drude's, unscreened. All electrons are taken to have one mean free path λ, which isn't calculated. Correlations that make electrons heavier are left out."], "structure": {"cell": {"a": 3.133, "b": 9.088, "c": 7.87}, "sites": [["Ni", "4c", 0, 0.2391, 0.25], ["Zn", "4c", 0, 0.9569, 0.25], ["Ga", "8f", 0, 0.3624, 0.5422]], "relaxed_in": "r²SCAN", "starting_structure": "a calculated one from the Alexandria database"}, "values": {"plasma_frequency_eV": 5.64, "rms_fermi_velocity_1e5_m_per_s": 8.4, "resistivity_times_mean_free_path_1e-16_ohm_m2": 13.8, "lowest_plasma_frequency_eV": 5.26, "highest_plasma_frequency_eV": 6.32, "resistivity_times_mean_free_path_along_best_axis_1e-16_ohm_m2": 11.5, "resistivity_times_mean_free_path_along_worst_axis_1e-16_ohm_m2": 15.6}, "ground_state": {"method": "r²SCAN", "program": "dft", "energy_above_hull_meV_per_atom": 90, "magnetic_order": "none"}, "notes_on_the_results": {"notes": ["The plasma frequency is 6.32 eV along c, 5.29 along b and 5.26 along a, with a root mean square of 5.64. On their own k-mesh, these sums have 0.24 states per eV and atom at the Fermi level.", "The resistivity times λ is 11.5 × 10⁻¹⁶ Ω m² along c, 15.1 along a and 15.6 along b, with a harmonic mean of 13.8."]}, "run_times": {"this_property": ["r²SCAN single point with band energies (8 atoms, 432 k-points, bands at 120 k-points): 17 s on 4 vCPUs (Intel Xeon).", "r²SCAN single point with band energies, 4 runs (8 atoms, 432 k-points): from 6 s (bands at 306 k-points) to 15 s (bands at 770 k-points) on 16 vCPUs (AMD EPYC), summing to 43 s.", "BoltzTraP2, band interpolation and Boltzmann transport, 3 runs (8 atoms, 4 bands): from 8 s (120 irreducible k-points) to 10 s (770 irreducible k-points) on 4 vCPUs (AMD EPYC), summing to 27 s.", "Together these used 14 vCPU-minutes."]}}